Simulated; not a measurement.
{"formula": "YIr2Sn2", "space_group": "P4/nmm", "property": "Mössbauer parameters", "of": {"nucleus": "193Ir"}, "method": {"name": "r²SCAN", "program": "dft", "known_error": "These runs use's own PAW data, which differ from the ground state's."}, "notes": ["Spin–orbit coupling is left out, which can move the gradients at and beside Ir and Sn. In our tests it moved some heavy elements' by next to nothing, and Bi's in Bi₂Se₃ by over half.", "The line was fitted to shifts from −2.26 to +0.26 mm/s, so one outside that range may be further off."], "structure": {"origin_choice": 2, "cell": {"a": 4.367, "c": 10.993}, "sites": [["Y", "2c", 0.25, 0.25, 0.2424], ["Ir", "2a", 0.75, 0.25, 0], ["Ir", "2c", 0.25, 0.25, 0.6364], ["Sn", "2b", 0.75, 0.25, 0.5], ["Sn", "2c", 0.25, 0.25, 0.8682]], "relaxed_in": "r²SCAN", "starting_structure": "a calculated one from the Alexandria database"}, "values": {"sites": {"Ir1": {"isomer_shift_mm_per_s": -0.84, "quadrupole_splitting_mm_per_s": 0.88, "Vzz_1e21_V_per_m2": 5.68, "asymmetry": 0, "Vzz_axis": "along c"}, "Ir2": {"isomer_shift_mm_per_s": 0.3, "quadrupole_splitting_mm_per_s": -0.88, "Vzz_1e21_V_per_m2": -5.73, "asymmetry": 0, "Vzz_axis": "along c (towards a neighbouring Sn)"}}, "mean_isomer_shift_mm_per_s": -0.27}, "ground_state": {"method": "r²SCAN", "program": "dft", "energy_above_hull_meV_per_atom": 84, "magnetic_order": "none"}, "notes_on_the_results": {"notes": ["The parameters are for atoms at rest. Velocities are for the γ ray of 73 keV. The splitting has the sign of eQVzz, for the ground level's tabulated quadrupole moment Q of +751 mb (Stone, IAEA, INDC(NDS)-0833, 2021). A site's number counts its element's sites in the structure's order.", "By Löwdin's projections in the DFT code, Ir1's d orbitals hold 8.20 electrons, and dxy + dx²−y² − (dxz + dyz)/2 − dz² is −0.15, with z along the axis of Vzz; Ir2's d orbitals hold 8.30 electrons, and dxy + dx²−y² − (dxz + dyz)/2 − dz² is −0.01, with z along the axis of Vzz. These counts move charge from anions to cations, so they compare only between sites with like neighbours, and to about 0.03 electron. A positive imbalance makes Vzz more positive, but uneven p orbitals, which aren't counted, often outweigh it.", "The isomer shift is against Ir metal, from the density at the nucleus by a straight line that is fitted to the measured shifts of 7 sites. So few sites make the known error itself unsure, and five of them are complex ions, which we calculated in salts of our own choice."]}, "run_times": {"this_property": ["r²SCAN single point with electric field gradients (10 atoms, 1,960 k-points): 2.6 min on 4 vCPUs (Intel Xeon).", "r²SCAN single point with electric field gradients on a coarser k-mesh as a check (10 atoms, 968 k-points): 40 s on 4 vCPUs (Intel Xeon).", "r²SCAN single point (10 atoms, 384 k-points): 45 s on 4 vCPUs (Intel Xeon).", "Together these used 16 vCPU-minutes."]}}